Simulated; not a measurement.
{"material": "amorphous SiO₂/largely crystalline HfO₂ with an oxide layer of 75% Nb and 25% B", "family": "dipole layers between amorphous silica and largely crystalline hafnia", "design": {"dopant": "Nb", "codopant": "B", "share": 25}, "added_cations_1e14_per_cm2": {"B": 1.81, "Nb": 5.44}, "method": "Learned potentials made this structure. NEP89 quenched the two films, and PET-MAD relaxed them, and then, with every mass set to 25 u, melted the middle of the stack at 5000 K, held it at 3200 K for 4.5 ps, cooled it to 1400 K in 9 ps and then to 100 K, and relaxed it. r²SCAN at 500 eV (PAW, Γ point, dipole correction) then relaxed it for up to 12 steps, towards 0.12 eV/Å. Atoms tagged 0 stayed where the potentials put them, and those tagged 2 moved as one body. The undoped stacks' and crystalline oxides' values were calculated beforehand in the DFT code, with the same PAW files. A threshold shift is the vacuum step of a blank, which is the same stack with a layer of HfO₂, less this stack's.", "check_against_measurements": "This method missed its check: for six elements, differences between mean shifts were 0.32 V off, where 0.25 was allowed and predicting no change gives 0.44. That supports a large change's direction, and not its size. The other quantities are unchecked. No measured shift was compared for B. No measured shift was compared for Nb.", "limits": "There is no silicon channel, gate metal or fixed charge, and the layer was put at the interface by hand. The potentials have no explicit long-range electrostatics. PET-MAD's energies favour large dipoles more than r²SCAN's do, so it probably exaggerates differences between layers. The slab's free faces can set its gap. The melt's height is fixed by an assumed volume for each oxide, which the added thickness mostly repeats.", "note": "This is one small glass. Its step scatters from glass to glass by 0.6 to 1.2 V, depending on the layer, so only the mean of many is a prediction. A state's shares are as the DFT code divides it among the atoms, and another division would give other shares.", "zero_of_the_shifts": "The blank only adds HfO₂ to HfO₂, which should shift nothing, yet its vacuum step lies 0.26 ± 0.05 V from that of the stack with no layer, for an unknown cause. So the zero of these shifts is unsure by about that much, and those from the blank were mostly more negative than the measured ones. This layer's mean shift is negative from the blank and positive from the stack with no layer, so the calculation doesn't show which way it moves a threshold.", "threshold_shift_of_all_cells_V": {"mean": -0.247, "standard_error": 0.063, "cells": 122, "mean_from_the_stack_with_no_layer": 0.011}, "r2SCAN": {"vacuum_step_hafnia_less_silica_eV": -1.279, "slab_gap_eV": 3.355, "highest_filled_state_shares": {"O": 0.96, "Si": 0.0, "Hf": 0.04, "Nb": 0.0, "B": 0.0}, "lowest_empty_state_shares": {"O": 0.31, "Si": 0.0, "Hf": 0.06, "Nb": 0.63, "B": 0.0}, "threshold_shift_V": -0.545, "largest_force_left_eV_per_angstrom": 0.061, "dopants": {"B": {"effective_coordination_number": 2.47, "oxygen_bond_angstrom": 1.313, "share_of_its_oxygens_on_Si": 0.2, "share_of_its_oxygens_on_Hf": 0.6}, "Nb": {"effective_coordination_number": 5.2, "oxygen_bond_angstrom": 1.949, "share_of_its_oxygens_on_Si": 0.17, "share_of_its_oxygens_on_Hf": 0.76}}, "Si_O_Si_bridges": 45, "oxygens_on_one_Si": 6, "O_O_bonds": 0}, "structure_from_the_learned_potentials": {"cell_angstrom": [10.5, 10.5, 30.0], "elements": "O Si O O O O O O Si Si O O O Si O O O Si O O Si O O O Si Si O Si Si Si Si O O O O O O Si Si O Si O Si O O O O O Si Si O O O Si O O O Si O O Si O Si O O Si Si O O O O O Hf O O O Hf O O O O O O O O O Hf O Hf O O O O O O O Hf O O O O O Hf O Hf O O O Hf O Hf Hf Hf O O O Hf O Hf Hf O O O Hf Hf O Hf O Hf O O Hf O O O Hf O Hf Hf Hf O Hf O O Nb O Nb O B O O Nb O O B O O O O O O O Nb O O O Nb Nb O O", "tags": "11000011000111110101000110110001100010001001010111000100100101010110100021211122221122221212212211122111121222221212111121122122212211111212211111111111111111111111111111", "positions_angstrom": [[9.132, 4.974, 10.19], [0.835, 1.12, 9.587], [7.84, 9.416, 5.962], [8.157, 5.403, 7.751], [1.144, 0.239, 6.208], [3.814, 4.537, 5.949], [6.476, 8.894, 10.722], [6.632, 0.923, 10.053], [5.002, 1.686, 6.484], [2.759, 5.348, 6.912], [5.724, 2.92, 5.738], [7.93, 9.966, 17.266], [4.292, 10.149, 10.066], [2.687, 1.392, 13.592], [2.174, 0.001, 14.336], [6.436, 6.872, 12.356], [7.448, 3.324, 9.259], [9.3, 5.085, 11.807], [1.737, 1.59, 8.33], [3.378, 2.31, 14.715], [8.158, 5.497, 6.123], [0.932, 2.723, 6.01], [3.029, 6.828, 6.33], [7.91, 4.766, 12.645], [9.788, 8.149, 11.983], [9.995, 9.21, 9.014], [9.894, 8.512, 10.43], [1.282, 3.232, 11.75], [6.322, 9.556, 6.528], [4.019, 7.942, 6.946], [8.679, 4.283, 8.801], [4.88, 5.524, 10.372], [3.592, 0.95, 12.311], [1.177, 5.092, 6.81], [6.14, 9.698, 8.146], [0.122, 8.522, 5.966], [8.395, 8.733, 12.528], [4.744, 5.787, 8.808], [5.435, 4.437, 6.193], [9.903, 0.354, 9.064], [6.441, 5.407, 13.057], [5.652, 0.36, 5.867], [0.051, 3.935, 6.588], [5.223, 4.428, 12.578], [9.838, 3.474, 7.983], [5.012, 2.955, 10.363], [8.956, 8.503, 8.002], [1.74, 0.134, 10.527], [3.17, 10.262, 11.231], [6.164, 2.336, 9.405], [4.578, 7.365, 8.382], [5.369, 8.294, 6.114], [9.338, 4.465, 5.634], [6.823, 8.432, 12.227], [8.583, 6.984, 5.723], [2.973, 9.179, 6.855], [0.628, 2.465, 10.468], [1.333, 9.26, 6.812], [5.412, 1.902, 8.029], [2.772, 3.934, 11.452], [9.041, 8.372, 6.38], [6.237, 9.257, 13.492], [1.845, 1.586, 6.711], [9.764, 6.57, 12.179], [5.596, 4.886, 7.755], [4.387, 4.179, 11.208], [5.878, 10.019, 9.72], [3.397, 1.702, 6.301], [3.016, 8.936, 12.146], [3.217, 5.222, 8.494], [0.969, 8.95, 8.369], [6.674, 5.241, 5.494], [6.477, 7.785, 24.08], [4.092, 2.284, 20.816], [10.433, 6.047, 24.453], [7.028, 0.759, 19.249], [5.404, 0.728, 20.471], [4.396, 0.762, 18.706], [2.375, 9.543, 24.5], [5.18, 9.534, 24.449], [2.694, 4.288, 22.676], [10.474, 4.298, 22.49], [1.382, 6.028, 20.398], [1.19, 7.41, 18.268], [2.376, 6.037, 24.494], [7.949, 0.788, 22.689], [6.475, 0.786, 24.076], [7.621, 9.539, 24.506], [0.198, 4.328, 20.379], [10.48, 0.79, 22.493], [6.694, 9.361, 20.833], [10.425, 2.55, 24.444], [2.699, 0.788, 22.685], [9.168, 8.027, 18.674], [5.23, 7.78, 22.491], [7.952, 7.793, 22.695], [10.171, 7.623, 16.629], [1.7, 0.804, 18.73], [3.679, 7.953, 19.045], [5.223, 4.284, 22.484], [2.369, 2.542, 24.495], [1.541, 4.301, 18.463], [2.119, 9.321, 18.286], [1.229, 9.336, 20.227], [8.209, 2.46, 19.202], [10.482, 7.804, 22.5], [5.828, 8.226, 16.103], [7.946, 4.294, 22.683], [3.814, 6.037, 22.967], [7.616, 2.539, 24.495], [9.064, 6.043, 22.979], [1.226, 4.291, 24.073], [9.588, 0.468, 16.705], [5.229, 0.781, 22.488], [3.748, 6.15, 16.937], [5.178, 6.03, 24.445], [2.86, 6.063, 18.962], [8.729, 0.269, 14.893], [10.5, 7.626, 20.275], [5.551, 4.714, 20.341], [5.174, 2.538, 24.442], [9.262, 9.507, 20.797], [4.034, 6.228, 20.804], [1.232, 7.793, 24.083], [1.226, 0.792, 24.078], [9.463, 0.733, 18.85], [3.815, 9.538, 22.972], [7.621, 6.036, 24.504], [9.059, 2.543, 22.97], [6.128, 8.712, 18.662], [10.431, 9.551, 24.464], [3.81, 2.538, 22.965], [3.407, 9.464, 16.787], [6.657, 3.062, 20.252], [4.179, 9.612, 20.906], [5.194, 9.984, 17.284], [9.364, 2.487, 20.865], [6.472, 4.287, 24.072], [0.382, 0.745, 20.362], [9.068, 9.543, 22.984], [2.7, 7.79, 22.688], [2.991, 2.434, 19.051], [0.449, 9.584, 16.99], [9.547, 3.961, 18.722], [0.309, 4.039, 16.998], [6.04, 5.648, 14.645], [7.334, 9.551, 15.071], [3.35, 2.574, 17.065], [2.85, 2.869, 15.871], [10.022, 5.599, 16.458], [9.993, 2.401, 16.607], [5.246, 7.956, 20.348], [9.402, 5.979, 20.857], [6.203, 5.095, 18.144], [6.686, 4.07, 17.612], [1.744, 3.728, 15.781], [6.467, 6.504, 20.373], [3.602, 7.496, 14.322], [6.042, 0.285, 15.72], [1.08, 7.76, 15.195], [0.494, 8.77, 12.824], [0.096, 4.219, 12.231], [4.77, 6.805, 15.573], [8.578, 8.123, 15.551], [1.382, 2.587, 20.447], [7.261, 2.983, 17.321], [2.061, 8.687, 13.881], [7.947, 9.48, 19.277], [3.939, 4.32, 19.212], [1.428, 2.192, 12.98]]}, "structure_after_r2SCAN": {"cell_angstrom": [10.5, 10.5, 30.0], "elements": "O Si O O O O O O Si Si O O O Si O O O Si O O Si O O O Si Si O Si Si Si Si O O O O O O Si Si O Si O Si O O O O O Si Si O O O Si O O O Si O O Si O Si O O Si Si O O O O O Hf O O O Hf O O O O O O O O O Hf O Hf O O O O O O O Hf O O O O O Hf O Hf O O O Hf O Hf Hf Hf O O O Hf O Hf Hf O O O Hf Hf O Hf O Hf O O Hf O O O Hf O Hf Hf Hf O Hf O O Nb O Nb O B O O Nb O O B O O O O O O O Nb O O O Nb Nb O O", "tags": "11000011000111110101000110110001100010001001010111000100100101010110100021211122221122221212212211122111121222221212111121122122212211111212211111111111111111111111111111", "positions_angstrom": [[9.191, 4.962, 10.17], [0.833, 1.12, 9.581], [7.84, 9.416, 5.962], [8.157, 5.403, 7.751], [1.144, 0.239, 6.208], [3.814, 4.537, 5.949], [6.528, 8.887, 10.681], [6.651, 0.921, 10.052], [5.002, 1.686, 6.484], [2.759, 5.348, 6.912], [5.724, 2.92, 5.738], [8.278, 10.083, 17.002], [4.309, 10.137, 9.952], [2.813, 1.373, 13.471], [2.308, -0.007, 14.217], [6.641, 6.79, 12.198], [7.448, 3.324, 9.259], [9.377, 5.067, 11.781], [1.737, 1.59, 8.33], [3.616, 2.28, 14.517], [8.158, 5.497, 6.123], [0.932, 2.723, 6.01], [3.029, 6.828, 6.33], [8.015, 4.649, 12.602], [9.856, 8.15, 11.988], [9.995, 9.21, 9.014], [9.892, 8.508, 10.429], [1.351, 3.232, 11.737], [6.322, 9.556, 6.528], [4.019, 7.942, 6.946], [8.679, 4.283, 8.801], [4.895, 5.532, 10.367], [3.652, 0.936, 12.154], [1.177, 5.092, 6.81], [6.14, 9.698, 8.146], [0.122, 8.522, 5.966], [8.462, 8.781, 12.545], [4.744, 5.787, 8.808], [5.435, 4.437, 6.193], [9.903, 0.354, 9.064], [6.582, 5.358, 12.971], [5.652, 0.36, 5.867], [0.051, 3.935, 6.588], [5.315, 4.422, 12.545], [9.838, 3.474, 7.983], [5.03, 2.956, 10.346], [8.956, 8.503, 8.002], [1.739, 0.106, 10.48], [3.194, 10.241, 11.113], [6.174, 2.326, 9.396], [4.578, 7.365, 8.382], [5.369, 8.294, 6.114], [9.338, 4.465, 5.634], [6.899, 8.383, 12.161], [8.583, 6.984, 5.723], [2.973, 9.179, 6.855], [0.664, 2.462, 10.473], [1.333, 9.26, 6.812], [5.412, 1.902, 8.029], [2.832, 3.939, 11.45], [9.041, 8.372, 6.38], [6.279, 9.132, 13.438], [1.845, 1.586, 6.711], [9.742, 6.574, 12.168], [5.596, 4.886, 7.755], [4.44, 4.18, 11.2], [5.905, 10.019, 9.705], [3.397, 1.702, 6.301], [3.096, 8.889, 11.986], [3.217, 5.222, 8.494], [0.969, 8.95, 8.369], [6.674, 5.241, 5.494], [6.883, 7.954, 23.823], [4.51, 2.453, 20.55], [10.84, 6.215, 24.196], [7.408, 0.929, 19.007], [5.777, 0.869, 20.208], [4.776, 0.902, 18.448], [2.781, 9.712, 24.244], [5.586, 9.703, 24.193], [3.1, 4.456, 22.42], [10.88, 4.467, 22.233], [1.766, 6.166, 20.194], [1.511, 7.542, 18.086], [2.782, 6.206, 24.238], [8.356, 0.957, 22.432], [6.882, 0.954, 23.82], [8.028, 9.708, 24.249], [0.596, 4.47, 20.13], [10.887, 0.958, 22.236], [7.092, 9.515, 20.604], [10.832, 2.719, 24.187], [3.106, 0.956, 22.428], [9.491, 8.156, 18.469], [5.637, 7.948, 22.235], [8.358, 7.961, 22.439], [10.424, 7.696, 16.497], [2.076, 0.961, 18.459], [4.042, 8.102, 18.791], [5.629, 4.453, 22.227], [2.776, 2.71, 24.238], [1.899, 4.447, 18.216], [2.443, 9.466, 18.024], [1.592, 9.501, 19.967], [8.605, 2.612, 18.918], [10.888, 7.972, 22.244], [6.14, 8.293, 15.965], [8.352, 4.462, 22.426], [4.22, 6.205, 22.71], [8.023, 2.708, 24.238], [9.47, 6.211, 22.723], [1.632, 4.46, 23.816], [9.918, 0.565, 16.401], [5.635, 0.95, 22.232], [3.994, 6.264, 16.738], [5.585, 6.199, 24.188], [3.215, 6.21, 18.737], [9.076, 0.268, 14.596], [10.886, 7.766, 20.039], [5.937, 4.873, 20.08], [5.581, 2.706, 24.185], [9.646, 9.699, 20.552], [4.425, 6.399, 20.556], [1.638, 7.961, 23.826], [1.633, 0.96, 23.821], [9.828, 0.859, 18.575], [4.222, 9.707, 22.715], [8.028, 6.204, 24.247], [9.466, 2.712, 22.713], [6.489, 8.899, 18.447], [10.838, 9.719, 24.207], [4.216, 2.707, 22.709], [3.732, 9.602, 16.526], [7.092, 3.274, 19.967], [4.558, 9.768, 20.649], [5.533, 10.092, 17.013], [9.756, 2.63, 20.594], [6.878, 4.455, 23.815], [0.756, 0.909, 20.092], [9.474, 9.711, 22.727], [3.107, 7.959, 22.431], [3.387, 2.582, 18.796], [0.756, 9.68, 16.762], [9.936, 4.117, 18.476], [0.65, 4.148, 16.759], [6.259, 5.671, 14.549], [7.67, 9.563, 14.812], [3.77, 2.769, 16.822], [3.185, 2.967, 15.645], [10.331, 5.69, 16.241], [10.331, 2.502, 16.385], [5.617, 8.103, 20.093], [9.787, 6.133, 20.599], [6.543, 5.287, 17.842], [7.052, 4.264, 17.332], [2.091, 3.83, 15.547], [6.847, 6.663, 20.101], [3.853, 7.54, 14.147], [6.414, 0.346, 15.449], [1.376, 7.74, 15.103], [0.605, 8.721, 12.788], [0.203, 4.256, 12.216], [5.042, 6.911, 15.408], [8.855, 8.133, 15.371], [1.784, 2.738, 20.201], [7.644, 3.177, 17.066], [2.257, 8.672, 13.759], [8.323, 9.66, 19.053], [4.308, 4.482, 18.982], [1.513, 2.179, 12.952]]}, "run_times": ["melt and quench of 2 cells with the learned potential PET-MAD, 64 runs (170 atoms): 2,084 to 5,626 s each on 4 vCPUs (AMD EPYC, Intel Xeon).", "r²SCAN relaxation, 126 runs (170 atoms): 123 to 1,141 s each on 16 vCPUs (AMD EPYC, Intel Xeon).", "HSE06 single point, 4 runs (170 atoms): 560 to 1,243 s each on 16 vCPUs (Intel Xeon)."]}